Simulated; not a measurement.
{"formula": "InSn3Bi", "space_group": "Pnma", "property": "orbital make-up of the electronic states", "method": {"name": "r²SCAN+rVV10, with Löwdin's projections of the states", "program": "our DFT code", "known_error": "In our tests on 61 crystals, our DFT code and VASP agreed within 0.05 eV on a centre and 1 point on a share nine times in ten, but another choice of orbitals often changes a share by 10 to 60% of itself, and typically moves a centre by 0.1 eV, or by 0.3 for an early metal's d and 0.7 for a metal's p."}, "notes": ["Our DFT code projects the states on free atoms' orbitals, made orthogonal by Löwdin's method, and our own script averages over energy, so counts and shares are approximate.", "A shell's centre is the mean energy of the middle 80% of its filled states, over all its element's atoms, and its marks are the means around their 10% and 90% points. Its count includes its share of the bonds, so a formally empty shell has one too.", "Energies are from the Fermi level, and states are counted down to −17 eV. A shell may have gaps between its marks, so its centre is a mean and needn't be a level. Weight in a distant band can pull a mark far out, and the centre too.", "Densities of states are of both spins, and are converged to about 5%, except beside narrow peaks and in dips. Those at the Fermi level are averaged over about 0.1 eV, so beside a steep edge they take in its tail.", "The rest of the states lies in shells that aren't named, such as most elements' outer s, or in no orbital, as between the atoms.", "These states are calculated without spin–orbit coupling, which would split Bi 6p, In 5p and Sn 5p."], "caution": "The crystal's structure or ground state is in some doubt; see the notes after the results.", "values": {"filled_shells": {"In 5s": {"electrons_per_atom": 1.4, "centre_eV": -4.91, "lower_mark_eV": -8.6, "upper_mark_eV": -1.3}, "In 5p": {"electrons_per_atom": 1.8, "centre_eV": null, "lower_mark_eV": null, "upper_mark_eV": -0.6}, "Sn 5s": {"electrons_per_atom": 1.6, "centre_eV": -6.68, "lower_mark_eV": -9.7, "upper_mark_eV": -1.9}, "Sn 5p": {"electrons_per_atom": 2.3, "centre_eV": -3.23, "lower_mark_eV": -8.5, "upper_mark_eV": -0.6}, "Bi 6s": {"electrons_per_atom": 1.8, "centre_eV": -10.8, "lower_mark_eV": -12.0, "upper_mark_eV": -5.1}, "Bi 6p": {"electrons_per_atom": 3.1, "centre_eV": -2.77, "lower_mark_eV": -7.1, "upper_mark_eV": -0.6}}, "states_at_the_fermi_level_per_eV_per_atom": 0.5, "mean_states_per_eV_per_atom_in_ranges_from_the_fermi_level": {"−1.5 to 0 eV": 0.52, "−0.3 to 0 eV": 0.5, "0 to 0.3 eV": 0.5, "0 to 1.5 eV": 0.51}, "shares_at_the_fermi_level_percent": {"Sn 5p": 49, "Bi 6p": 20, "In 5p": 12, "Sn 5s": 10, "In 5s": 5, "Bi 6s": 1, "the rest": 3}, "states_at_the_fermi_level_per_eV_per_atom_of_its_element": {"In 5s": 0.12, "In 5p": 0.29, "Sn 5s": 0.085, "Sn 5p": 0.4, "Bi 6s": 0.034, "Bi 6p": 0.5}}, "structure": {"cell": {"a": 9.853, "b": 8.503, "c": 6.881}, "sites": [["In", "4c", 0.1792, 0.25, 0.2191], ["Sn", "4c", 0.3716, 0.25, 0.8091], ["Sn", "8d", 0.1493, 0.0467, 0.5951], ["Bi", "4a", 0, 0, 0]], "relaxed_in": "r²SCAN+rVV10", "starting_structure": "a calculated one from the Alexandria database"}, "ground_state": {"method": "r²SCAN+rVV10", "program": "our DFT code", "energy_above_hull_meV_per_atom": 142, "magnetic_order": "none"}, "notes_on_the_results": {"notes": ["Part of In 5p lies far down, among the s bands, which pull its lower mark down to −10.3 eV, and can pull its centre too, which comes out at −3.80 eV, so neither is given as a value.", "Within 1.5 eV of the Fermi level the density of states, per eV and atom and averaged over about 0.1 eV, is highest (0.61) at −1.20 eV. Within 1.5 eV of the Fermi level it is lowest (0.43) at +0.40 eV.", "The remaining notes are on the crystal's structure and ground state.", "The crystal's relaxation moved far from the starting structure."]}, "run_times": {"this_property": ["Our DFT code, r²SCAN+rVV10 single point with density of states (20 atoms, 80 k-points, 560-point k-mesh for the density of states): 81 s on 16 vCPUs (AMD EPYC)."]}}